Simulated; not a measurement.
{"formula": "CaNi4Al8", "space_group": "I4/mmm", "property": "Bader charges", "method": {"name": "r²SCAN, with Bader's analysis of the density", "program": "our DFT code", "known_error": "In our tests on over 100 crystals, our DFT code's and VASP's mean charges of an element differed by 0.01 e in the median, and by about 0.3 e at most, in perchlorates, where our DFT code's match a calculation with all the electrons."}, "notes": ["Sites are numbered by element in the order of the structure's list, and are given only where an element's atoms differ by 0.05 e or more.", "A Bader charge is not an oxidation state: in a salt it's usually smaller, and in an alloy it also counts how the atoms share the space.", "Our own script averages the atoms' charges, and gives any maximum of the density on a bond between two like atoms of a non-metal or metalloid to those atoms.", "Electrons between the atoms, as in an electride, count as an atom's unless the density has a maximum there."], "values": {"mean_charges_e": {"Ca": 1.27, "Ni": -2.14, "Al": 0.91}, "charges_of_unlike_sites_e": {"Al1": 0.79, "Al2": 1.03}, "mean_basin_volumes_Å3": {"Ca": 12.4, "Ni": 20.6, "Al": 11.3}}, "structure": {"cell": {"a": 8.561, "c": 5.046}, "sites": [["Ca", "2a", 0, 0, 0], ["Ni", "8f", 0.25, 0.25, 0.25], ["Al", "8i", 0.3435, 0, 0], ["Al", "8j", 0.2764, 0.5, 0]], "relaxed_in": "r²SCAN", "starting_structure": "a calculated one from the Alexandria database"}, "ground_state": {"method": "r²SCAN", "program": "our DFT code", "energy_above_hull_meV_per_atom": 28, "magnetic_order": "none"}, "run_times": {"this_property": ["Our DFT code, r²SCAN single point with Bader charges (13 atoms, 500 k-points): 49 s on 4 vCPUs (AMD EPYC)."]}}